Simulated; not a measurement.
{"formula": "NiCu", "space_group": "P4/mmm", "property": "surface energy and work function", "of": {"face": "(0 0 1)", "terminations": ["Cu, with Ni at 1.77 Å beneath it as cut", "Ni, with Cu at 1.77 Å beneath it as cut"]}, "method": {"name": "r²SCAN on a slab", "program": "dft", "known_error": "In our r²SCAN tests on four faces of Fe and Ni, work functions were 0.25 to 1.0 eV too low, and Fe's mean surface energy matched measurement; other magnets' are untested."}, "notes": ["The slab was started in the crystal's magnetic order, and no other was tried at the face.", "The surface stress is rough: in our test on one face of a metal, it went from 0.8 to 1.9 N/m with the mesh and the thickness.", "The moments are sizes, for each element's outermost atoms, however deep those lie. Each is within a sphere whose radius is about 0.4 of its atom's shortest bond, so a change in that bond at the face changes the value by that alone.", "The cut breaks 64.8 Ni–Cu (2.49 Å) bonds per nm², for the two new faces together.", "The slab's two sides differ, so its energy and stress are their means, and any pair of numbers is in the order of the terminations.", "The slab is bare and stoichiometric. A learned potential (PET-OMat) chose its cut and starting positions, from which r²SCAN relaxed it, with its middle held. A reconstruction may have been missed, and no other thickness was tried."], "caution": "The crystal's structure or ground state is in some doubt; see the notes after the results.", "values": {"mean_surface_energy_J_per_m2": 2.07, "work_function_eV": [4.67, 4.78], "mean_tensile_surface_stress_averaged_over_directions_N_per_m": 2.2, "outer_atoms_move_out_from_slab_middle_A": [{"Cu": -0.05}, {"Ni": 0.02}], "moment_within_spheres_of_topmost_atoms_μB": [{"Ni": 0.31}, {"Ni": 0.9}], "their_moment_within_spheres_in_the_crystal_μB": [{"Ni": 0.37}, {"Ni": 0.37}]}, "structure": {"cell": {"a": 2.484, "c": 3.531}, "sites": [["Ni", "1a", 0, 0, 0], ["Cu", "1d", 0.5, 0.5, 0.5]], "relaxed_in": "r²SCAN", "starting_structure": "an ordered model of a disordered alloy, made by putting other elements into a structure from the Materials Project or the Crystallography Open Database and relaxing it with the learned potential PET-OMat", "slab": {"atoms": 8, "thickness_A": 14.1, "surface_cell": {"a": 2.48, "b": 2.48, "gamma": 90.0}}}, "ground_state": {"method": "r²SCAN", "program": "dft", "energy_above_hull_meV_per_atom": 80, "magnetic_order": "ferromagnetic"}, "notes_on_the_results": {"notes": ["The remaining notes are on the crystal's structure and ground state.", "Another structure of this formula, one from the Materials Project in space group R-3m, lies 41 meV per atom below the crystal.", "DFT often gives a metal weak moments that the real one lacks, so this one's may not be real."]}, "run_times": {"this_property": ["The learned potential PET-OMat, first guess at the structure, which DFT may not use (2 atoms): 7 s on 4 vCPUs (Intel Xeon).", "The learned potential PET-OMat, screening and relaxations of candidate slabs, 3 runs (at most 96 atoms): from 16 s (1 face) to 43 s (12 faces) on 16 vCPUs, summing to 86 s.", "r²SCAN relaxation in a fixed cell, 4 runs (spin-polarised, cell with vacuum): from 14 s (8 atoms, 225 k-points, 4 steps) to 77 s (24 atoms, 90 k-points, 4 steps) on 16 vCPUs (AMD EPYC), summing to 2.7 min.", "r²SCAN single point, 3 runs (spin-polarised, cell with vacuum): from 39 s (12 atoms, 352 k-points) to 97 s (24 atoms, 176 k-points) on 16 vCPUs (AMD EPYC), summing to 3.2 min.", "r²SCAN single point, 5 runs (spin-polarised): from 19 s (2 atoms, 9,196 k-points) to 56 s (2 atoms, 9,152 k-points) on 4 vCPUs (AMD EPYC), summing to 3.6 min.", "Together these used 2.2 vCPU-hours.", "These runs were for 4 cuts of its faces together."]}}